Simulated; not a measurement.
{"title": "On bare rutile TiO₂(110), one Ti atom takes 2 OiPr", "sort": "removal by an acid", "process": "A model of a step in thermal atomic layer etching. Materials and reagents are varied systematically, so this pair needn't be a known or workable etch.", "surface": "bare rutile TiO₂(110). The reacting atom is one of the top Ti atoms, chosen for its low coordination. It starts with 5 O as neighbours.", "notation": "Each energy is that of its equation's right side less the left, so it's negative where energy is released. What isn't in square brackets is a gas. OiPr is isopropoxide.", "series": [{"series": "On oxides, a metal atom takes 2 OiPr", "what_changes": "the surface", "here": "bare rutile TiO₂(110)"}, {"series": "On the (110) face of a rutile dioxide, a metal atom takes 2 OiPr", "what_changes": "the compound", "here": "TiO₂"}, {"series": "On bare rutile TiO₂(110), one Ti atom takes 2 of an anionic ligand", "what_changes": "the ligand", "here": "OiPr"}, {"series": "On bare rutile TiO₂(110), one Ti atom takes one OiPr after another", "what_changes": "their number", "here": 2}], "method": {"slab": "The slab was cut from the bulk crystal, with 3 trilayers, of which the lowest is held. Its back has split water, which stands in for the crystal below. For this record DFT relaxed all but the 54 held atoms of the slab's 126 (Ti₃₆H₁₂O₇₈), in a periodic cell of 10.97 by 10.97 Å at 72° (1.15 nm²) that is 30 Å high.", "dft": "Plane-wave PAW DFT in our DFT code, with a cutoff of 570 eV (around which the plane waves fade out), the Γ point alone, Gaussian smearing of 0.02 eV and a dipole correction. Each gas is one molecule in a box, at the same cutoff. Structures were converged on r²SCAN+rVV10's own forces, to 0.03 eV/Å unless a doubt says otherwise, by our optimiser, in which a learned potential only chooses the next point. Each energy is then a single point with a search for lower electronic states, magnetic ones included. The values in HSE06-D3(BJ), rev-vdW-DF2, RPBE and ωB97M-V are such single points on r²SCAN+rVV10's structures, and not those methods' own minima or saddles. RPBE has no dispersion term, so can put a state that dispersion binds, as it does a large adsorbed molecule, far too high.", "search": "Each changed surface was searched with the potential PET-MAD-S 1.6, learned from r²SCAN without spin, with D3(BJ) added, in 432 to 720 relaxations from random starts, short hot dynamics, ligands placed anew, hops of anions and hops of protons. Only forms in which every ligand is whole and bonded to the reacting atom, and no other metal atom has moved by over 1.6 Å, were counted. Those counts include a deeper search, from new starts and with more moves of anions, for the surface with 1 OiPr on its Ti atom and 1 H on its O atoms and the surface with 2 OiPr on its Ti atom and 2 H on its O atoms. Molecules' shapes and spins were searched with the learned potential OrbMol-v2. DFT relaxed the lowest one or few of each, and its own lowest is given. A lower form may exist."}, "known_errors": ["This sort missed our check against whether acetylacetone etches oxide powders continuously, a little or not at all, which tests only an order. Over 9 cases, the energy of an atom's whole removal from one flat face in r²SCAN+rVV10 put 7 of 20 like pairs (35%) in the measured order, where the mark was 75% and chance gives 50%. So these energies alone don't tell which oxides an acid etches. No other acid was tested. Split afterwards, 4 of 6 pairs of one valence were right, but only 3 of the other 14. The likely reason is that these energies lack the entropy of the gas that is used up, and so favour a metal that takes more ligands.", "A search with twice the effort and another seed led DFT to a form of one of the changed surfaces over 0.1 eV lower in 11 of 46 repeated cases (by up to 1.33 eV). Those repeats were made without any deeper search. On halides, slabs with 1.5 to 2.1 times the atoms changed 12 cases' energies by 0.076 eV on average (2.1% of their mean size), and by at most 0.22. VASP, on the same structures and where it found the same total moments, changed 26 cases' energies by 0.035 eV on average (1.3% of their mean size), and by at most 0.18. A finer k-mesh changed 24 cases' energies by 0.007 eV on average (0.2% of their mean size), and by at most 0.08.", "With two or more ligands on the atom, one search alone can miss a far lower form. ", "Molecules and crystals passed our check of the changes between like cases, against measured or tabulated enthalpies, which include the vibrations that these energies lack. r²SCAN+rVV10's mean errors, with their shares of the enthalpies' mean size, were 0.17 eV (5%) for 19 sublimations of halides, 0.10 eV (9%) for 13 gaseous dimers and adducts, 0.31 eV (33%) for 9 gas reactions that each exchange two to four F for Cl (half of it from InF₃ alone) and 0.33 eV (35%) for 4 reactions that form gaseous acetylacetonates. In the first two groups its values mostly lie above the enthalpies. On r²SCAN+rVV10's structures the four shares were 4, 8, 50 and 52% in HSE06-D3(BJ); 11, 10, 39 and 46% in rev-vdW-DF2; 43, 42, 41 and 53% in RPBE; 4, 5, 35 and 24% in ωB97M-V.", "Energies are electronic ones, extrapolated to no smearing, with no zero-point, thermal or entropy terms and no spin–orbit coupling. They hold for this slab and coverage, and the slab's size wasn't varied for this case.", "These are differences between minima. No barrier was calculated, nor any decomposition of the ligands, and each gas is the one written molecule, though some would condense or form larger ones."], "doubts": ["Some of these results are doubtful; see the notes after them."], "values": [{"quantity": "energy to take up the last ligand from its acid", "definition": "[the surface with 1 OiPr on its Ti atom and 1 H on its O atoms] + iPrOH → [the surface with 2 OiPr on its Ti atom and 2 H on its O atoms]", "eV": {"r²SCAN+rVV10": -0.1, "HSE06-D3(BJ)": -0.04, "rev-vdW-DF2": 0.0, "RPBE": 1.09, "ωB97M-V": -0.05}, "agreement": "The 4 methods with dispersion span 0.10 eV. RPBE, without dispersion, has the opposite sign to r²SCAN+rVV10."}], "notes": ["In the search for the surface with 2 OiPr on its Ti atom and 2 H on its O atoms, the learned potential met a form 1.32 eV below its own lowest, in which a ligand was no longer bonded to the reacting atom, and which DFT didn't calculate. That form was passed over, so the state may be metastable."], "states": {"about": "All of these are r²SCAN+rVV10's, unless a key names another method. An atom's number is its place in the cell, and a bonded neighbour is any atom within about 1.3 times the sum of the covalent radii. A slab's gap and edges are those of the whole thin slab at its k-points, surface states and underside included, so they aren't the material's own. The dipole is the whole cell's, and is positive where its positive end is on top. Numbers differ from state to state. Positions are those of the reacting atom, its ligands and their bonded neighbours, or of the atoms around a vacancy, with the vacuum along +z.", "each": [{"state": "the starting surface", "formula": "Ti₃₆H₁₂O₇₈", "bonded_neighbours_Å": {"Ti98": "O86 1.79, O110 1.94, O109 1.94, O119 1.94, O118 1.94"}, "bonds_that_tie_it_to_the_surface_Å": {"Ti98": [1.79, 1.94, 1.94, 1.94, 1.94]}, "bader_charges_e": {"Ti98": 2.33}, "gap_eV": {"r²SCAN+rVV10": 2.27, "HSE06-D3(BJ)": 3.43}, "band_edges_from_the_vacuum_eV": {"r²SCAN+rVV10": {"highest_filled": -7.53, "lowest_empty": -5.26}, "HSE06-D3(BJ)": {"highest_filled": -8.27, "lowest_empty": -4.84}}, "dipole_e_Å": -0.52, "positions_Å": "O86 2.40 1.74 12.84; Ti98 2.40 1.73 14.64; O109 0.49 1.84 14.97; O110 2.87 3.58 14.97; O118 1.93 -0.13 14.95; O119 4.31 1.62 14.95"}, {"state": "the surface with 1 OiPr on its Ti atom and 1 H on its O atoms", "formula": "Ti₃₆C₃H₂₀O₇₉", "other_starts_relaxed_by_dft_lie_higher_by_eV": [0.03, 0.07], "bonded_neighbours_Å": {"Ti98": "O127 1.77, O110 1.97, O118 1.97, O119 1.98, O109 1.99, O86 2.27", "H138": "O122 0.97"}, "bonds_that_tie_it_to_the_surface_Å": {"Ti98": [1.97, 1.97, 1.98, 1.99, 2.27]}, "ligands'_bonds_to_metal_atoms_Å": ["OiPr: O127–Ti98 1.77"], "rise_from_its_starting_place_Å": 0.47, "bader_charges_e": {"Ti98": 2.34, "O127": -1.08, "sum over the ligands": -0.43}, "gap_eV": {"r²SCAN+rVV10": 2.26, "HSE06-D3(BJ)": 3.42}, "dipole_e_Å": -0.06}, {"state": "the surface with 2 OiPr on its Ti atom and 2 H on its O atoms", "formula": "Ti₃₆C₆H₂₈O₈₀", "other_starts_relaxed_by_dft_lie_higher_by_eV": [0.03, 0.04, 0.06], "bonded_neighbours_Å": {"Ti98": "O125 1.84, O140 1.84, O119 1.89, O118 1.91, O129 2.25", "H127": "O122 0.98", "H128": "O126 0.99"}, "bonds_that_tie_it_to_the_surface_Å": {"Ti98": [1.84, 1.89, 1.91]}, "ligands'_bonds_to_metal_atoms_Å": ["OiPr: O129–Ti98 2.25, O129–Ti99 2.04", "OiPr: O140–Ti98 1.84"], "rise_from_its_starting_place_Å": 1.23, "bader_charges_e": {"Ti98": 2.29, "O129": -1.2, "O140": -1.14, "sum over the ligands": -1.16}, "gap_eV": {"r²SCAN+rVV10": 2.25, "HSE06-D3(BJ)": 3.4}, "band_edges_from_the_vacuum_eV": {"r²SCAN+rVV10": {"highest_filled": -6.56, "lowest_empty": -4.32}, "HSE06-D3(BJ)": {"highest_filled": -7.32, "lowest_empty": -3.92}}, "dipole_e_Å": 0.1, "positions_Å": "Ti98 3.15 1.00 15.86; Ti99 4.70 3.44 14.83; O118 1.91 -0.17 15.03; O119 4.41 1.52 14.54; O122 0.58 4.22 16.16; O125 4.15 -0.53 16.06; O126 6.61 0.91 16.08; H127 1.10 3.52 16.60; H128 5.98 1.53 16.52; O129 4.58 2.55 16.67; C130 4.47 3.18 17.96; C131 5.46 4.33 18.08; C132 4.72 2.12 19.02; H133 3.44 3.56 18.05; H134 5.22 5.14 17.39; H135 6.48 3.97 17.90; H136 5.42 4.74 19.09; H137 5.75 1.76 18.96; H138 4.04 1.28 18.89; H139 4.56 2.54 20.02; O140 2.04 1.66 17.18; C141 0.98 1.10 17.96; C142 1.38 -0.25 18.54; C143 0.60 2.10 19.03; H144 0.12 0.96 17.29; H145 0.55 -0.67 19.11; H146 2.23 -0.13 19.22; H147 1.65 -0.96 17.77; H148 1.45 2.28 19.69; H149 -0.23 1.71 19.63; H150 0.28 3.05 18.60"}, {"state": "iPrOH", "formula": "C₃H₈O", "bonded_neighbours_Å": {"H1": "O2 0.96"}, "bader_charges_e": {"H1": 0.55, "O2": -1.11}}]}, "notes_on_the_results": {"doubts": ["Binding on this face swings with the number of layers. On the bare slab, split water is bound about 0.1 eV (8%) more strongly than the mean for six and seven layers, and NH₃ within 2% of it. The slab's highest filled level lies in its lower half, about 0.3 eV inside the upper half's gap."]}, "run_times": ["r²SCAN+rVV10 relaxation in our DFT code, with the learned potential PET-MAD choosing the steps, 8 runs (126 to 150 atoms): 57 to 471 s each on 16 vCPUs (AMD EPYC, Intel Xeon).", "r²SCAN+rVV10 single point in our DFT code, with a search for lower electronic states, 8 runs (126 to 150 atoms): 87 to 291 s each on 16 vCPUs (AMD EPYC, Intel Xeon).", "search for low forms with the learned potential PET-MAD and D3(BJ), 6 runs (129 to 150 atoms): 1,572 to 6,318 s each on 16 vCPUs (AMD EPYC, Intel Xeon).", "search for low forms with the learned potential PET-MAD and D3(BJ) (126 atoms): 2,694 s on 32 vCPUs (AMD EPYC).", "rev-vdW-DF2 single point in our DFT code, with a search for lower electronic states, 3 runs (126 to 150 atoms): 41 to 94 s each on 16 vCPUs (AMD EPYC, AMD EPYC 9755, Intel Xeon).", "RPBE single point in our DFT code, with a search for lower electronic states, 3 runs (126 to 150 atoms): 26 to 176 s each on 16 vCPUs (AMD EPYC, AMD EPYC 9755, Intel Xeon).", "HSE06-D3(BJ) single point in our DFT code, with a search for lower electronic states (126 atoms): 19 s on one H200.", "ωB97M-V single point in our DFT code, with a search for lower electronic states (126 atoms): 35 s on one H100.", "HSE06-D3(BJ) single point in our DFT code, with a search for lower electronic states, 2 runs (138 to 150 atoms): 452 to 653 s each on 16 vCPUs (AMD EPYC, AMD EPYC 9755).", "ωB97M-V single point in our DFT code, with a search for lower electronic states, 2 runs (138 to 150 atoms): 1,513 to 1,945 s each on 16 vCPUs (AMD EPYC, Intel Xeon).", "search for a molecule's low forms with the learned potential OrbMol-v2 (12 atoms): 19 s on 8 vCPUs (AMD EPYC).", "r²SCAN+rVV10 relaxation of a molecule in our DFT code, with the learned potential OrbMol-v2 choosing the steps (12 atoms): 18 s on 16 vCPUs (AMD EPYC).", "r²SCAN+rVV10 single point of a molecule in our DFT code, with a search for lower electronic states (12 atoms): 40 s on 8 vCPUs (AMD EPYC).", "rev-vdW-DF2 single point of a molecule in our DFT code, with a search for lower electronic states (12 atoms): 24 s on 8 vCPUs (AMD EPYC).", "RPBE single point of a molecule in our DFT code, with a search for lower electronic states (12 atoms): 14 s on 8 vCPUs (AMD EPYC).", "HSE06-D3(BJ) single point of a molecule in our DFT code, with a search for lower electronic states (12 atoms): 32 s on 8 vCPUs (AMD EPYC).", "a run of our DFT code that needed more memory (12 atoms): 41 s on 8 vCPUs (AMD EPYC).", "ωB97M-V single point of a molecule in our DFT code, with a search for lower electronic states (12 atoms): 16 s on one H200."]}